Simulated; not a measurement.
{"formula": "Mg4(CN2)N2", "space_group": "Pnma", "property": "elastic stiffness", "method": {"name": "r²SCAN, from the stresses under small strains with the atoms relaxed, at 0 K", "program": "dft", "known_error": "In our tests of r²SCAN on semiconductors and insulators without moments, the bulk modulus was typically 6% from the measured one (167 crystals), and the shear modulus 4%, mostly too high (57)."}, "notes": ["The remaining notes are on the crystal's structure and ground state.", "The gap in r²SCAN is typically 20 to 30% too narrow, by our tests."], "caution": "Some of these results are doubtful; see the notes after them.", "structure": {"cell": {"a": 10.144, "b": 3.172, "c": 12.455}, "sites": [["Mg", "4c", 0.1062, 0.25, 0.0495], ["Mg", "4c", 0.1451, 0.25, 0.6376], ["Mg", "4c", 0.3641, 0.25, 0.3405], ["Mg", "4c", 0.3834, 0.25, 0.7377], ["C", "4c", 0.1186, 0.25, 0.4255], ["N", "4c", 0.0181, 0.25, 0.3697], ["N", "4c", 0.0193, 0.25, 0.8871], ["N", "4c", 0.2216, 0.25, 0.4768], ["N", "4c", 0.2438, 0.25, 0.2022]], "relaxed_in": "r²SCAN", "starting_structure": "a calculated one from the Alexandria database"}, "values": {"bulk_modulus_GPa": null, "shear_modulus_GPa": null, "young_modulus_GPa": null, "poisson_ratio": null, "elastically_stable": null, "elastic_constants_GPa": null, "density_g_per_cm3": 2.74}, "ground_state": {"method": "r²SCAN", "program": "dft", "energy_above_hull_meV_per_atom": 77, "magnetic_order": "none"}, "notes_on_the_results": {"notes": ["A strain of about 1% moves atoms by up to 1.16 Å, and that cell ends about 11 meV per atom below the relaxed crystal. So the crystal is unstable, or only a small barrier keeps it from a lower structure, and there are no reliable elastic constants. Atoms of the site N1, counting that element's sites in the structure's order, move furthest, one of them roughly along b, under the strain ε₁ = +1%, ε₄ = +1.5% (x along a and y in the plane of a and b).", "A linear fit to the stresses all the same gives, in GPa, C₁₁ = 242, C₁₂ = 34.8, C₁₃ = 72.2, C₂₂ = 254, C₂₃ = 48.0, C₃₃ = 189, C₄₄ = 69.7, C₅₅ = 55.2, C₆₆ = 92.7 (atoms relaxed under strains of about 1%, x along a and y in the plane of a and b). Hill's mean of those gives a bulk modulus of 110 GPa and a shear modulus of 76.6 GPa. These numbers may be far off, and don't count as results.", "That fit includes the lower structure's stress, so its numbers aren't this crystal's."]}, "run_times": {"this_property": ["r²SCAN relaxation in a fixed cell for the elastic constants, 4 runs (36 atoms, 60 k-points): from 69 s (6 steps) to 3.2 min (11 steps) on 4 vCPUs (Intel Xeon 6975P-C), summing to 8.2 min.", "r²SCAN relaxation in a fixed cell for the elastic constants, 2 runs (36 atoms, 60 k-points): 51 s (10 steps) and 65 s (11 steps) on 16 vCPUs (AMD EPYC).", "Together these used 64 vCPU-minutes."]}}